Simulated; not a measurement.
{"material": "amorphous SiO₂/largely crystalline HfO₂ with an oxide layer of 50% Nb and 50% Zr", "family": "dipole layers between amorphous silica and largely crystalline hafnia", "design": {"dopant": "Nb", "codopant": "Zr", "share": 50}, "added_cations_1e14_per_cm2": {"Nb": 3.63, "Zr": 3.63}, "method": "Learned potentials made this structure. NEP89 quenched the two films, and PET-MAD relaxed them, and then, with every mass set to 25 u, melted the middle of the stack at 5000 K, held it at 3200 K for 4.5 ps, cooled it to 1400 K in 9 ps and then to 100 K, and relaxed it. r²SCAN at 500 eV (PAW, Γ point, dipole correction) then relaxed it for up to 12 steps, towards 0.12 eV/Å. Atoms tagged 0 stayed where the potentials put them, and those tagged 2 moved as one body. The undoped stacks' and crystalline oxides' values were calculated beforehand in the DFT code, with the same PAW files. A threshold shift is the vacuum step of a blank, which is the same stack with a layer of HfO₂, less this stack's.", "check_against_measurements": "This method missed its check: for six elements, differences between mean shifts were 0.32 V off, where 0.25 was allowed and predicting no change gives 0.44. That supports a large change's direction, and not its size. The other quantities are unchecked. No measured shift was compared for Nb. No measured shift was compared for Zr.", "limits": "There is no silicon channel, gate metal or fixed charge, and the layer was put at the interface by hand. The potentials have no explicit long-range electrostatics. PET-MAD's energies favour large dipoles more than r²SCAN's do, so it probably exaggerates differences between layers. The slab's free faces can set its gap. The melt's height is fixed by an assumed volume for each oxide, which the added thickness mostly repeats.", "note": "This is one small glass. Its step scatters from glass to glass by 0.6 to 1.2 V, depending on the layer, so only the mean of many is a prediction. A state's shares are as the DFT code divides it among the atoms, and another division would give other shares.", "zero_of_the_shifts": "The blank only adds HfO₂ to HfO₂, which should shift nothing, yet its vacuum step lies 0.26 ± 0.05 V from that of the stack with no layer, for an unknown cause. So the zero of these shifts is unsure by about that much, and those from the blank were mostly more negative than the measured ones. This layer's mean shift is negative from the blank and positive from the stack with no layer, so the calculation doesn't show which way it moves a threshold.", "threshold_shift_of_all_cells_V": {"mean": -0.132, "standard_error": 0.067, "cells": 126, "mean_from_the_stack_with_no_layer": 0.133}, "r2SCAN": {"vacuum_step_hafnia_less_silica_eV": -2.049, "slab_gap_eV": 3.362, "highest_filled_state_shares": {"O": 0.95, "Si": 0.01, "Hf": 0.03, "Zr": 0.0, "Nb": 0.01}, "lowest_empty_state_shares": {"O": 0.3, "Si": 0.0, "Hf": 0.05, "Zr": 0.0, "Nb": 0.65}, "threshold_shift_V": 0.773, "largest_force_left_eV_per_angstrom": 0.217, "dopants": {"Nb": {"effective_coordination_number": 4.75, "oxygen_bond_angstrom": 1.922, "share_of_its_oxygens_on_Si": 0.2, "share_of_its_oxygens_on_Hf": 0.55}, "Zr": {"effective_coordination_number": 5.22, "oxygen_bond_angstrom": 2.06, "share_of_its_oxygens_on_Si": 0.44, "share_of_its_oxygens_on_Hf": 0.33}}, "Si_O_Si_bridges": 42, "oxygens_on_one_Si": 12, "O_O_bonds": 0}, "structure_from_the_learned_potentials": {"cell_angstrom": [10.5, 10.5, 30.0], "elements": "O O O O O O Si O Si Si Si O O O O O Si Si Si O O O O O O Si Si Si O O O Si O O O O Si O O O O Si O O O O Si Si O O Si Si O O Si O O O O O Si Si Si Si O O O Si O O O Si O O Hf O O Hf Hf Hf O O O Hf O O O O Hf O O O Hf O O Hf O O O O Hf O Hf O O Hf O O O O O O Hf Hf Hf O Hf Hf O O O Hf Hf O Hf O O O Hf O Hf O O O O O O O O Hf Hf O O Hf Zr O Nb Zr O Nb Nb Nb O O O O O O O O O O O Zr O O O O Zr O", "tags": "01000110010010111010110110011101111010000110111101110000110000011010101022221112112112212212212122211122122221112211111112221112121121212122221111111111111111111111111111", "positions_angstrom": [[2.609, 7.785, 8.513], [4.088, 5.364, 12.05], [5.663, 5.964, 8.73], [4.306, 8.141, 6.565], [8.296, 1.01, 6.402], [6.204, 6.833, 11.98], [9.531, 4.183, 11.936], [8.242, 5.737, 7.725], [5.286, 4.387, 8.664], [8.074, 8.542, 13.575], [10.488, 8.053, 6.679], [6.395, 3.799, 7.655], [4.209, 2.703, 11.978], [2.153, 3.563, 5.945], [5.488, 3.922, 10.191], [1.2, 9.715, 9.685], [4.728, 6.75, 12.626], [8.825, 5.439, 6.239], [1.284, 8.143, 9.369], [3.838, 4.085, 8.002], [4.007, 1.504, 9.528], [3.741, 7.919, 12.068], [0.274, 1.742, 6.235], [8.296, 5.122, 11.534], [2.582, 0.927, 11.689], [6.728, 1.001, 6.732], [0.624, 3.317, 6.479], [1.859, 0.411, 13.038], [7.797, 7.063, 9.961], [10.336, 3.966, 10.55], [6.477, 1.127, 8.36], [5.3, 0.541, 9.338], [1.644, 7.174, 18.749], [6.19, 4.138, 12.838], [5.507, 2.321, 15.119], [6.797, 8.0, 7.749], [0.954, 3.311, 9.599], [1.538, 8.068, 6.161], [9.853, 0.628, 8.429], [2.889, 5.972, 6.49], [6.051, 10.086, 6.308], [2.114, 7.916, 12.24], [0.979, 1.725, 9.821], [4.785, 4.361, 5.585], [9.589, 0.246, 11.028], [2.44, 3.5, 10.275], [3.212, 2.127, 10.817], [0.105, 0.386, 9.808], [9.567, 6.902, 5.941], [10.492, 4.788, 13.093], [6.164, 0.061, 12.358], [7.742, 6.626, 11.519], [9.976, 4.324, 5.909], [4.895, 9.647, 8.63], [7.15, 6.618, 8.542], [6.222, 2.207, 5.748], [1.839, 6.885, 13.464], [1.385, 7.439, 10.839], [7.487, 4.775, 5.476], [0.604, 3.731, 8.033], [3.409, 4.463, 6.468], [5.507, 8.925, 7.311], [6.265, 3.812, 6.034], [5.011, 4.072, 11.745], [1.566, 9.347, 12.719], [0.049, 7.833, 8.331], [7.084, 8.06, 14.732], [2.859, 7.511, 6.93], [8.684, 7.361, 12.623], [9.984, 9.557, 6.33], [8.852, 2.911, 12.665], [9.77, 0.587, 6.822], [8.901, 3.629, 22.51], [1.908, 8.88, 22.517], [7.151, 10.293, 22.995], [3.651, 1.234, 24.524], [0.192, 4.844, 20.837], [3.624, 0.756, 19.231], [1.957, 3.428, 20.4], [5.403, 2.38, 24.098], [3.605, 2.208, 20.65], [7.49, 3.841, 16.042], [3.656, 8.925, 24.475], [0.161, 0.796, 19.315], [4.797, 6.765, 14.255], [1.904, 6.158, 22.707], [7.154, 6.484, 24.52], [5.313, 1.977, 18.937], [7.152, 5.043, 22.994], [1.903, 3.63, 22.513], [6.759, 6.797, 17.059], [5.406, 3.627, 22.511], [3.652, 10.292, 22.999], [5.016, 9.389, 16.08], [8.902, 8.878, 22.514], [5.54, 2.981, 17.12], [0.154, 6.484, 24.522], [5.401, 0.906, 22.71], [7.153, 1.235, 24.52], [9.15, 7.244, 18.769], [7.278, 6.07, 18.846], [0.137, 2.884, 16.745], [8.902, 2.381, 24.095], [3.654, 3.675, 24.469], [6.344, 4.213, 18.574], [1.905, 7.629, 24.1], [1.903, 0.907, 22.709], [0.152, 1.235, 24.522], [3.655, 6.482, 24.52], [0.15, 2.284, 20.684], [0.148, 10.028, 20.882], [3.682, 4.734, 20.618], [0.153, 10.294, 22.998], [3.653, 5.043, 22.994], [8.891, 8.663, 20.393], [8.932, 10.091, 18.936], [5.478, 3.501, 20.377], [3.5, 6.103, 18.665], [1.634, 4.661, 18.687], [1.846, 10.058, 18.908], [9.082, 4.78, 18.846], [5.404, 7.63, 24.096], [1.903, 2.38, 24.098], [0.152, 8.926, 24.473], [5.371, 8.435, 20.393], [3.585, 10.003, 20.86], [7.186, 4.775, 20.862], [8.903, 0.904, 22.707], [1.881, 8.638, 20.378], [5.401, 8.878, 22.511], [7.125, 0.724, 19.194], [7.201, 9.978, 20.881], [5.404, 6.155, 22.705], [7.209, 2.216, 20.572], [7.15, 8.926, 24.47], [2.26, 4.109, 15.214], [7.153, 3.677, 24.472], [5.392, 9.937, 19.004], [0.15, 3.677, 24.469], [0.153, 5.045, 22.995], [8.904, 7.63, 24.098], [8.904, 6.157, 22.708], [7.249, 7.512, 20.404], [8.883, 3.434, 20.379], [4.412, 0.537, 15.14], [3.509, 7.519, 20.388], [1.126, 5.434, 14.451], [7.164, 2.999, 14.056], [9.054, 2.06, 18.717], [0.111, 6.117, 19.284], [8.777, 2.581, 16.695], [5.514, 7.576, 15.866], [5.36, 6.635, 19.273], [1.861, 2.033, 18.808], [7.109, 1.522, 17.264], [0.531, 1.284, 13.229], [4.025, 6.967, 16.965], [8.734, 1.75, 15.076], [7.04, 1.287, 12.982], [9.213, 9.571, 14.036], [2.603, 0.566, 14.468], [5.868, 0.299, 10.811], [0.223, 5.992, 15.82], [9.202, 0.731, 12.918], [4.937, 10.362, 13.342], [7.268, 9.393, 12.408], [3.711, 1.696, 16.946], [0.143, 7.451, 20.732], [2.188, 3.242, 17.016], [3.923, 4.249, 17.612]]}, "structure_after_r2SCAN": {"cell_angstrom": [10.5, 10.5, 30.0], "elements": "O O O O O O Si O Si Si Si O O O O O Si Si Si O O O O O O Si Si Si O O O Si O O O O Si O O O O Si O O O O Si Si O O Si Si O O Si O O O O O Si Si Si Si O O O Si O O O Si O O Hf O O Hf Hf Hf O O O Hf O O O O Hf O O O Hf O O Hf O O O O Hf O Hf O O Hf O O O O O O Hf Hf Hf O Hf Hf O O O Hf Hf O Hf O O O Hf O Hf O O O O O O O O Hf Hf O O Hf Zr O Nb Zr O Nb Nb Nb O O O O O O O O O O O Zr O O O O Zr O", "tags": "01000110010010111010110110011101111010000110111101110000110000011010101022221112112112212212212122211122122221112211111112221112121121212122221111111111111111111111111111", "positions_angstrom": [[2.609, 7.785, 8.513], [4.033, 5.276, 11.972], [5.663, 5.964, 8.73], [4.306, 8.141, 6.565], [8.296, 1.01, 6.402], [6.146, 6.774, 11.877], [9.488, 4.175, 11.872], [8.242, 5.737, 7.725], [5.286, 4.387, 8.664], [8.098, 8.482, 13.457], [10.488, 8.053, 6.679], [6.395, 3.799, 7.655], [4.189, 2.63, 11.953], [2.153, 3.563, 5.945], [5.488, 3.866, 10.169], [1.266, 9.804, 9.583], [4.677, 6.661, 12.534], [8.825, 5.439, 6.239], [1.286, 8.205, 9.337], [3.838, 4.085, 8.002], [4.01, 1.47, 9.468], [3.643, 7.813, 12.058], [0.274, 1.742, 6.235], [8.208, 5.048, 11.451], [2.568, 0.831, 11.562], [6.728, 1.001, 6.732], [0.624, 3.317, 6.479], [1.883, 0.391, 12.957], [7.819, 7.073, 9.94], [10.5, 4.273, 10.614], [6.477, 1.127, 8.36], [5.314, 0.534, 9.308], [1.8, 6.993, 18.438], [6.168, 4.086, 12.788], [5.604, 2.212, 14.899], [6.797, 8.0, 7.749], [0.894, 3.346, 9.626], [1.538, 8.068, 6.161], [9.853, 0.628, 8.429], [2.889, 5.972, 6.49], [6.051, 10.086, 6.308], [2.024, 7.865, 12.232], [0.568, 1.848, 10.093], [4.785, 4.361, 5.585], [9.585, -0.08, 10.994], [2.429, 3.365, 10.184], [3.233, 2.058, 10.766], [0.062, 0.359, 9.813], [9.567, 6.902, 5.941], [10.148, 4.688, 13.295], [6.226, -0.042, 12.26], [7.699, 6.57, 11.463], [9.976, 4.324, 5.909], [4.895, 9.647, 8.63], [7.15, 6.618, 8.542], [6.222, 2.207, 5.748], [1.635, 6.791, 13.402], [1.296, 7.508, 10.811], [7.487, 4.775, 5.476], [0.604, 3.731, 8.033], [3.409, 4.463, 6.468], [5.507, 8.925, 7.311], [6.265, 3.812, 6.034], [4.987, 4.002, 11.706], [1.574, 9.312, 12.768], [0.049, 7.833, 8.331], [7.075, 8.056, 14.596], [2.859, 7.511, 6.93], [8.67, 7.237, 12.583], [9.984, 9.557, 6.33], [8.832, 2.764, 12.319], [9.77, 0.587, 6.822], [9.077, 3.495, 22.179], [2.084, 8.746, 22.186], [7.328, 10.159, 22.664], [3.828, 1.1, 24.193], [0.32, 4.732, 20.471], [3.804, 0.588, 18.907], [2.13, 3.26, 20.091], [5.579, 2.247, 23.767], [3.805, 2.06, 20.336], [7.562, 3.767, 15.839], [3.833, 8.791, 24.144], [0.329, 0.671, 18.962], [4.796, 6.639, 14.151], [2.08, 6.024, 22.376], [7.33, 6.35, 24.188], [5.511, 1.789, 18.64], [7.329, 4.909, 22.663], [2.08, 3.496, 22.182], [6.83, 6.661, 16.813], [5.582, 3.493, 22.18], [3.829, 10.159, 22.668], [4.995, 9.29, 15.928], [9.079, 8.744, 22.182], [5.665, 2.864, 16.865], [0.331, 6.35, 24.191], [5.578, 0.772, 22.379], [7.33, 1.101, 24.189], [9.265, 7.054, 18.439], [7.405, 5.918, 18.56], [0.297, 2.506, 16.652], [9.078, 2.247, 23.764], [3.831, 3.542, 24.138], [6.468, 4.06, 18.313], [2.082, 7.495, 23.768], [2.08, 0.774, 22.378], [0.329, 1.102, 24.191], [3.831, 6.348, 24.189], [0.32, 2.152, 20.347], [0.322, 9.91, 20.538], [3.832, 4.584, 20.323], [0.329, 10.161, 22.667], [3.83, 4.909, 22.662], [9.062, 8.511, 20.05], [9.109, 9.921, 18.592], [5.642, 3.311, 20.083], [3.635, 5.917, 18.437], [1.78, 4.458, 18.37], [2.015, 9.896, 18.569], [9.219, 4.546, 18.436], [5.58, 7.496, 23.764], [2.08, 2.247, 23.766], [0.329, 8.792, 24.142], [5.517, 8.279, 20.086], [3.756, 9.85, 20.536], [7.381, 4.643, 20.541], [9.079, 0.771, 22.376], [2.02, 8.488, 20.037], [5.578, 8.744, 22.18], [7.304, 0.573, 18.908], [7.392, 9.847, 20.565], [5.58, 6.021, 22.374], [7.351, 2.071, 20.309], [7.327, 8.792, 24.139], [2.182, 4.057, 14.983], [7.33, 3.543, 24.14], [5.577, 9.755, 18.694], [0.326, 3.543, 24.138], [0.329, 4.911, 22.664], [9.08, 7.496, 23.767], [9.08, 6.023, 22.377], [7.406, 7.387, 20.089], [9.032, 3.297, 20.07], [4.496, 0.438, 14.94], [3.645, 7.37, 20.101], [0.962, 5.379, 14.48], [7.264, 2.939, 13.882], [9.121, 1.878, 18.511], [0.249, 5.944, 18.868], [8.884, 2.517, 16.526], [5.546, 7.496, 15.699], [5.501, 6.453, 19.035], [2.073, 1.86, 18.55], [7.302, 1.391, 16.952], [0.561, 1.273, 13.13], [4.093, 6.84, 16.781], [8.908, 1.797, 14.851], [7.111, 1.123, 12.985], [9.231, 9.5, 13.948], [2.663, 0.632, 14.353], [5.941, 0.354, 10.758], [0.281, 5.814, 16.045], [9.26, 0.643, 12.801], [4.951, 10.192, 13.161], [7.302, 9.27, 12.248], [3.858, 1.532, 16.728], [0.287, 7.314, 20.353], [2.301, 3.044, 16.736], [4.048, 4.078, 17.307]]}, "run_times": ["melt and quench of 2 cells with the learned potential PET-MAD, 64 runs (170 atoms): 2,002 to 7,638 s each on 4 vCPUs (AMD EPYC, Intel Xeon).", "r²SCAN relaxation, 128 runs (170 atoms): 120 to 1,322 s each on 16 vCPUs (AMD EPYC, Intel Xeon).", "HSE06 single point, 4 runs (170 atoms): 693 to 792 s each on 16 vCPUs (AMD EPYC)."]}